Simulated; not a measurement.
{"formula": "LaNiRh4Sn2", "space_group": "R-3m", "property": "electric field gradients and quadrupole couplings", "method": {"name": "r²SCAN", "program": "our DFT code", "known_error": "In our tests on 74 crystals, none a known magnet or with a U, 83 quadrupole couplings lay typically 10% from the measured ones, but small ones can be far off, and in four salts with nearly degenerate d orbitals Fe's Mössbauer splittings were mostly 1.6 to 3 times too large."}, "notes": ["The gradients are for atoms at rest. Vzz is the tensor's principal value of largest size. A coupling is the size of eQVzz/h, for the isotope's tabulated quadrupole moment Q (Stone, IAEA, INDC(NDS)-0833, 2021). A site's number counts its element's sites in the structure's order.", "Spin–orbit coupling is left out, which can move the gradients at and beside Sn. In our tests it moved some heavy elements' by next to nothing, and Bi's in Bi₂Se₃ by over half.", "The gradient at Ni is less sure than the known error says. In our repeats of gradients over 0.3 × 10²¹ V/m² that passed our other checks, our DFT code's and VASP's sizes differed by over a quarter at 17 of 48 sites of Ni and 12 of 44 of Ir, against 4% of all others.", "The gradients are those of the magnetic state, whose order, uneven filling of the orbitals or slight distortion can give a site a gradient or an asymmetry that the structure's symmetry forbids. Where it makes a site's atoms differ, the largest is given. An NQR line leaves out the hyperfine field of that order, which would split it.", "The remaining notes are on the crystal's structure and ground state.", "r²SCAN can give a metal moments that are too large, or that the real one lacks, and can choose the wrong order."], "caution": "Some of these results are doubtful; see the notes after them.", "structure": {"cell": {"a": 4.396, "c": 25.546}, "sites": [["La", "3a", 0, 0, 0], ["Ni", "3b", 0, 0, 0.5], ["Rh", "6c", 0, 0, 0.1321], ["Rh", "6c", 0, 0, 0.4026], ["Sn", "6c", 0, 0, 0.2366]], "relaxed_in": "r²SCAN", "starting_structure": "a calculated one from the Alexandria database"}, "values": {"sites": {"La": {"Vzz_1e21_V_per_m2": -16.9, "asymmetry": 0.0, "Vzz_axis": "along c (towards a neighbouring Rh)", "isotope": "139La", "quadrupole_coupling_size_MHz": 84.1, "highest_NQR_line_MHz": 18.0}, "Ni": {"Vzz_1e21_V_per_m2": 3.61, "asymmetry": 0.0, "isotope": "61Ni", "quadrupole_coupling_size_MHz": 14.2, "highest_NQR_line_MHz": 7.08}, "Rh1": {"Vzz_1e21_V_per_m2": 0.1, "asymmetry": 0.0}, "Rh2": {"Vzz_1e21_V_per_m2": 6.59, "asymmetry": 0.0}, "Sn": {"Vzz_1e21_V_per_m2": 9.45, "asymmetry": 0.0}}}, "ground_state": {"method": "r²SCAN", "program": "our DFT code", "energy_above_hull_meV_per_atom": 64, "magnetic_order": "antiferromagnetic"}, "notes_on_the_results": {"notes": ["At Ni, Rh1, Rh2 and Sn, a coarser mesh of k-points may change the gradient by up to a quarter, or by 0.04 × 10²¹ V/m² where it is small."]}, "run_times": {"this_property": ["Our DFT code, r²SCAN single point with electric field gradients, 2 runs (16 atoms, spin-polarised): 38 s (361 k-points) and 43 s (675 k-points) on 16 vCPUs (AMD EPYC)."]}}